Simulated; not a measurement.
{"material": "TiIr₃ on AlN(0001)", "family": "contacts to nitride semiconductors", "design": {"semiconductor": "AlN", "face": "(0001)", "contact": "TiIr3"}, "name": "TiIr₃ on AlN(0001)", "semiconductor": "AlN", "semiconductor_face": "(0001)", "contact": "TiIr3", "contact_structure": "relaxed from COD 1523588", "contact_space_group": "Pm-3m", "spin": "none, so any magnetic order is left out", "terminating_element": null, "segregated_element": null, "method": "Periodic cells of alternating semiconductor and contact, each with two interfaces and its own orientation of the contact, which takes the strain. The learned potential PET-MAD chose each cell's endings and arrangement. Our DFT code then relaxed all but the semiconductor's middle in r²SCAN (PAW, 480 eV). A barrier joins r²SCAN's Fermi level to the bulk's HSE06 band edges through the electrostatic potential in that middle, with spin–orbit coupling in the valence edge. It is the named face's, and the interface energy is the mean of that face's and the opposite one's. The interface energy is against the bulk semiconductor and the strained contact, whose strain energy is the learned potential's, at the chemical potentials given, which are in the middle of any range that is left free, and against the pure element for any added atoms. That with no reservoir has each cell at the potentials that favour it least, of those that the two crystals allow. A relaxation has settled once its forces are under 0.12 eV/Å and the next step promises under 0.03 eV, or once they are under 0.35 eV/Å and two steps have gained under 0.03 eV.", "check_against_measurements": {"summary": "This method failed its comparison with measurements on such contacts. Against published electron barriers of 13 contacts on GaN and AlN, it was 1.16 eV off (root mean square), though studies of n-type and p-type layers differ by more than that among themselves. Within one study, the difference between two contacts was 1.00 eV off, which is worse than the 0.42 eV of predicting none. AlGaN₂, BN, most compounds and interface energies are unchecked. That comparison came before the search was made to favour stoichiometric faces, and a rerun of most of its cases was still worse than predicting none. The calculated gaps of GaN and AlN are 3.15 and 5.61 eV, against a measured 3.43 (Liu et al., MRS Proceedings) and 6.02 (Physical Review B 82, 075208, 2010). So these values are this method's, and aren't known to be a real contact's.", "properties": {}}, "notes": ["with one cell, the barrier is that of the arrangement found, and another search could give a different one", "on this polar face the barrier is rough, as the potential's slope in the semiconductor's middle is followed in a straight line to the face", "every interface is clean and at 0 K; the search lets the outer 3 to 4 Å of each crystal mix, which for a reactive metal can take up most or all of the contact, as that may be only 11 Å thick", "the search is short and can miss the lowest arrangement, and the barriers have no image lowering or band bending", "the k-mesh is shifted to leave out the zone's centre, so states at a band's very edge aren't sampled; a negative barrier means that the Fermi level lies in the band, and its size is rough", "VASP supplied the band edges' small steps from the k-mesh to the true extrema, and the spin–orbit shift", "in choosing the cells, any more or less N than a stoichiometric face has was priced at whichever end of the semiconductor's range of chemical potentials favours it least", "the search could add or remove outer atoms, so the element that meets the contact needn't be the one that usually ends this face"], "electron_barrier_eV": 3.35, "hole_barrier_eV": 2.26, "hse06_band_gap_eV": 5.61, "interface_energy_J_per_m2": 2.07, "interface_energy_with_no_reservoir_J_per_m2": 2.91, "values_are": "means over the cells", "cells_without_a_result": 0, "barrier_standard_error_eV": 0.27, "barrier_standard_error_is": "from the 0.27 eV by which such a contact's cells usually scatter", "chemical_potentials_against_the_elements_eV": {"Al": -1.63, "N": -1.63, "Ti": -1.57, "Ir": -0.52}, "cells": [{"contact_face": "(111)", "contact_strains_percent": [-1.2, -1.2], "area_angstrom2": 25.1, "formula": "Al27Ir16N27Ti7", "electron_barrier_eV": 3.35, "hole_barrier_eV": 2.26, "interface_energy_J_per_m2": 2.07, "rough_electron_barrier_at_the_opposite_face_eV": 2.76, "k_mesh": [6, 6, 1], "largest_force_eV_per_angstrom": 0.086, "relaxation_settled": true, "thickest_mixed_layer_angstrom": 0.0, "contact_atoms": 23, "contact_atoms_over_3.6_angstrom_from_the_semiconductors": 16, "structure_from_the_learned_potential": {"lattice_angstrom": [[0.0, 5.38, 0.0], [-4.659, -2.69, 0.0], [1.834, 3.24, 36.108]], "species": ["Ti", "Ir", "Ir", "Ir", "Ti", "Ir", "Ti", "N", "N", "N", "Al", "Al", "Al", "N", "N", "N", "Al", "Al", "Al", "N", "N", "N", "Al", "Al", "Al", "N", "N", "N", "Al", "Al", "Al", "N", "N", "N", "Al", "Al", "Al", "N", "N", "N", "Al", "Al", "Al", "N", "N", "N", "Al", "Al", "Al", "N", "N", "N", "Al", "Al", "Al", "N", "N", "N", "Al", "Al", "Al", "Ir", "Ir", "Ir", "Ti", "Ir", "Ir", "Ir", "Ti", "Ti", "Ir", "Ir", "Ir", "Ti", "Ir", "Ir", "Ir"], "cartesian_positions_angstrom": [[-0.309, 4.782, -14.52], [-2.564, 0.873, -14.372], [-0.246, 2.145, -14.368], [-2.62, 3.51, -14.338], [-3.223, -0.256, -12.258], [-4.449, -2.301, -12.25], [-1.693, 2.332, -12.257], [-3.093, 0.007, -10.269], [-1.56, 2.687, -10.28], [-0.01, 5.358, -10.19], [-1.551, 4.472, -9.667], [-4.663, -0.907, -9.669], [-3.118, 1.79, -9.654], [-1.556, 4.476, -7.778], [-4.658, -0.891, -7.778], [-3.102, 1.79, -7.77], [-4.661, -2.69, -7.174], [-3.104, -0.003, -7.167], [-1.552, 2.689, -7.165], [-3.106, -0.0, -5.277], [-0.002, -0.001, -5.281], [-1.552, 2.688, -5.277], [0.0, 1.792, -4.676], [-1.554, 4.482, -4.676], [-3.107, 1.793, -4.677], [0.0, 1.793, -2.781], [-1.553, 4.483, -2.781], [-3.106, 1.793, -2.781], [-3.106, 0.0, -2.193], [0.0, 0.0, -2.193], [-1.553, 2.69, -2.193], [-3.106, 0.0, -0.294], [0.0, 0.0, -0.294], [-1.553, 2.69, -0.294], [0.0, 1.793, 0.294], [-1.553, 4.483, 0.294], [-3.106, 1.793, 0.294], [0.0, 1.793, 2.193], [-1.553, 4.483, 2.193], [-3.106, 1.793, 2.193], [-3.106, 0.0, 2.781], [0.0, 0.0, 2.781], [-1.553, 2.69, 2.781], [-3.106, 0.001, 4.69], [-0.0, -0.0, 4.685], [-1.552, 2.69, 4.673], [-0.007, 1.795, 5.268], [-1.552, 4.476, 5.268], [-3.101, 1.8, 5.268], [-3.094, 1.806, 7.174], [-0.016, 1.798, 7.174], [-1.549, 4.469, 7.174], [-3.106, 0.002, 7.721], [0.0, 0.001, 7.745], [-1.553, 2.692, 7.799], [-3.106, 0.001, 9.595], [0.0, 0.002, 9.635], [-1.554, 2.689, 9.798], [-1.566, -0.841, 10.292], [-3.149, 1.755, 10.293], [-4.604, -0.912, 10.294], [-1.583, -0.032, 12.756], [-3.888, -1.312, 12.754], [-3.846, 1.326, 12.757], [-1.553, 2.685, 12.809], [-0.789, 4.04, 14.984], [-0.762, 1.346, 14.987], [-3.106, 2.671, 14.989], [-3.108, -0.001, 14.956], [-4.663, 2.686, 17.225], [-2.322, 1.335, 17.222], [-2.342, 4.025, 17.225], [-4.658, 0.003, 17.222], [-1.54, 2.711, 19.425], [-3.891, -1.36, 19.474], [-3.878, 1.34, 19.448], [-1.555, 0.0, 19.451]]}, "structure_relaxed_in_r2scan": {"lattice_angstrom": [[0.0, 5.38, 0.0], [-4.659, -2.69, 0.0], [1.853, 3.195, 36.059]], "species": ["Ti", "Ir", "Ir", "Ir", "Ti", "Ir", "Ti", "N", "N", "N", "Al", "Al", "Al", "N", "N", "N", "Al", "Al", "Al", "N", "N", "N", "Al", "Al", "Al", "N", "N", "N", "Al", "Al", "Al", "N", "N", "N", "Al", "Al", "Al", "N", "N", "N", "Al", "Al", "Al", "N", "N", "N", "Al", "Al", "Al", "N", "N", "N", "Al", "Al", "Al", "N", "N", "N", "Al", "Al", "Al", "Ir", "Ir", "Ir", "Ti", "Ir", "Ir", "Ir", "Ti", "Ti", "Ir", "Ir", "Ir", "Ti", "Ir", "Ir", "Ir"], "cartesian_positions_angstrom": [[-0.306, 4.872, -14.51], [-2.579, 0.934, -14.348], [-0.268, 2.208, -14.31], [-2.598, 3.567, -14.313], [-3.249, -0.227, -12.268], [-4.36, -2.296, -12.211], [-1.728, 2.364, -12.234], [-3.095, 0.008, -10.262], [-1.56, 2.688, -10.259], [-0.012, 5.36, -10.178], [-1.559, 4.476, -9.663], [-4.664, -0.902, -9.671], [-3.119, 1.788, -9.654], [-1.558, 4.478, -7.762], [-4.659, -0.892, -7.766], [-3.101, 1.789, -7.756], [-4.66, -2.69, -7.177], [-3.106, -0.003, -7.167], [-1.552, 2.688, -7.167], [-3.106, -0.002, -5.27], [-0.0, -0.0, -5.276], [-1.553, 2.689, -5.27], [-0.0, 1.792, -4.678], [-1.552, 4.482, -4.679], [-3.107, 1.793, -4.68], [0.0, 1.793, -2.781], [-1.553, 4.483, -2.781], [-3.106, 1.793, -2.781], [-3.106, 0.0, -2.193], [0.0, 0.0, -2.193], [-1.553, 2.69, -2.193], [-3.106, 0.0, -0.294], [0.0, 0.0, -0.294], [-1.553, 2.69, -0.294], [0.0, 1.793, 0.294], [-1.553, 4.483, 0.294], [-3.106, 1.793, 0.294], [0.0, 1.793, 2.193], [-1.553, 4.483, 2.193], [-3.106, 1.793, 2.193], [-3.106, 0.0, 2.781], [0.0, 0.0, 2.781], [-1.553, 2.69, 2.781], [-3.106, -0.0, 4.685], [-0.001, 0.0, 4.681], [-1.554, 2.689, 4.671], [-0.008, 1.795, 5.271], [-1.552, 4.476, 5.271], [-3.103, 1.798, 5.271], [-3.098, 1.802, 7.17], [-0.016, 1.796, 7.168], [-1.55, 4.469, 7.17], [-3.108, -0.002, 7.732], [-0.002, 0.0, 7.751], [-1.555, 2.689, 7.802], [-3.109, -0.001, 9.598], [-0.002, 0.002, 9.638], [-1.555, 2.689, 9.762], [-1.567, -0.85, 10.287], [-3.144, 1.76, 10.284], [-4.616, -0.91, 10.287], [-1.571, -0.029, 12.74], [-3.877, -1.298, 12.747], [-3.834, 1.337, 12.738], [-1.548, 2.678, 12.826], [-0.772, 4.047, 14.967], [-0.759, 1.355, 14.959], [-3.094, 2.682, 14.961], [-3.092, 0.007, 14.968], [-4.646, 2.694, 17.194], [-2.312, 1.35, 17.195], [-2.325, 4.036, 17.199], [-4.647, 0.007, 17.196], [-1.532, 2.706, 19.429], [-3.875, -1.352, 19.435], [-3.872, 1.344, 19.424], [-1.544, 0.003, 19.419]]}}], "notes_on_the_results": {"notes": ["the search could add or remove atoms at the chemical potentials given, as if from a reservoir, and the interface energy includes what that gained; had the two crystals been their only source, with pure elements left over, the same cells would give 2.91 J/m², or less if those elements reacted in turn"]}, "run_times": ["structure search with the learned potential PET-MAD, 2 runs (77 to 137 atoms): 461 to 880 s each on 16 vCPUs (AMD EPYC).", "r²SCAN relaxation in our DFT code (77 atoms): 99 s on 16 vCPUs (AMD EPYC).", "r²SCAN single point in our DFT code (77 atoms): 172 s on 16 vCPUs (AMD EPYC)."]}